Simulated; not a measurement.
{"formula": "Mg2Ir5GeB2", "space_group": "P4/mbm", "property": "Seebeck coefficient against doping and temperature", "of": {"carriers": "holes"}, "method": {"name": "Boltzmann equation at a constant relaxation time, on r²SCAN's bands with spin–orbit coupling", "program": "The DFT code and BoltzTraP2 26.3.1", "known_error": "In our tests on six undoped semimetals at 300 K, it had the wrong sign in four, and missed the measured coefficients by 9 to 177 μV/K. In later tests with the DFT code on ScAs and WSi₂, whose bands overlap by over 1 eV, it had the right signs, and missed their small coefficients by up to 7 μV/K. Our only test on a doped crystal whose bands overlap by over 0.1 eV in r²SCAN was Cu₃SbSe₄, which is really a semiconductor, and there it missed measured coefficients by up to 340 μV/K."}, "notes": ["Each mass is that of one parabolic band with as many holes and the same conductivity or Seebeck coefficient. Those are of the holes alone, and count the undoped crystal's own among them.", "The values without an axis are for grains of all orientations side by side.", "While one sign of carrier conducts, the coefficient depends on how the relaxation time changes with energy, and not on its length. The second set of values has scattering in proportion to the density of states, which in doped crystals missed measurements by more, nearly always falling short, and sometimes had the wrong sign. Among undoped semimetals it had the measured sign in CoSi, NbP, NbAs, TaAs and ScAs, but on r²SCAN's bands not in Fe₂VAl.", "Doping only moves the Fermi level in the static crystal's bands, which is crude at 10²¹ per cm³. Phonon drag and polarons are left out, and whether the crystal can be so doped or so heated isn't calculated."], "caution": "Some of these results are doubtful; see the notes after them.", "values": {"seebeck_coefficient_microvolt_per_K": null}, "structure": {"cell": {"a": 9.407, "c": 2.92}, "sites": [["Mg", "4g", 0.175, 0.675, 0], ["Ir", "2c", 0, 0.5, 0.5], ["Ir", "8j", 0.0727, 0.213, 0.5], ["Ge", "2a", 0, 0, 0], ["B", "4g", 0.375, 0.875, 0]], "relaxed_in": "r²SCAN", "starting_structure": "a calculated one from the Materials Project"}, "ground_state": {"method": "r²SCAN", "program": "dft", "energy_above_hull_meV_per_atom": 0, "magnetic_order": "none"}, "notes_on_the_results": {"notes": ["The interpolation puts a band edge 57 meV beyond every calculated level, which is more than our check allows. So the figures are only a guide, and aren't counted as this crystal's values.", "The undoped crystal's own electrons and holes change the coefficient by 10 μV/K or more up to 10²¹ per cm³ at 300 K, up to 10²¹ at 600 K and up to 10²¹ at 900 K, and the second set's often at heavier doping and lower temperature too. Those values hang on the overlap, and on giving electrons and holes the same relaxation time. r²SCAN can close a real gap.", "The bands have an overlap of 1.86 eV, against an overlap of 1.94 eV without spin–orbit coupling. A narrow gap or an overlap can change much with the method, and these results with it.", "Within 0.3 eV of their top, the valence bands have maxima at a point near k = (0.5, 0.27, 0.5) (4 valleys), at Z (one valley, shared by 2 bands, 0.01 eV lower), at a point near k = (0.5, 0.5, 0.47) (2 valleys, 0.09 eV lower) and at Z (one valley, 0.26 eV lower). Here k is in the reciprocal axes of the conventional cell. Valleys with a barrier of under 15 meV between them count as one.", "BoltzTraP2 interpolated the bands from 656 k-points that symmetry leaves distinct, and misses further points in and around the overlap by about 5 meV.", "If the real crystal has a gap, even HSE06 may leave it too narrow or closed, since the structure was relaxed without one, which can move the bonds that set it.", "The undoped values hang on the overlap, and the coefficient above all on the assumption that electrons and holes have the same relaxation time.", "The highest power factor is sought among the dopings of 10¹⁷ to 10²¹ per cm³ that give the coefficient the carriers' own sign, and leave the Fermi level within 0.5 eV of the overlap. At 300, 600 and 900 K it is still rising at one of those limits. At 300, 600 and 900 K its coefficient is under 100 μV/K in size, so the carriers' own conduction of heat would leave a poor thermoelectric."]}, "run_times": {"this_property": ["r²SCAN+SOC single point with band energies, 6 runs (20 atoms, 224 k-points): from 33 s (bands at 27 k-points) to 89 s (bands at 127 k-points) on 16 vCPUs (AMD EPYC), summing to 7.2 min.", "BoltzTraP2, band interpolation and Boltzmann transport (20 atoms, 27 bands, 656 irreducible k-points): 16 s on 4 vCPUs (AMD EPYC).", "BoltzTraP2, band interpolation and search for valleys (20 atoms, 27 bands, 656 irreducible k-points): 10 s on 4 vCPUs (AMD EPYC).", "Together these used 2.0 vCPU-hours."]}}